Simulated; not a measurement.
{"formula": "CsAu(NH3)", "space_group": "C2/c", "property": "point defect", "of": {"defect": "N vacancy"}, "method": {"name": "r²SCAN supercell at one k-point, searched from several starting structures in PBEsol, corrected for its size, and set against HSE06's band edges", "program": "VASP 6.6.1, with our DFT code for the band edges and the permittivity, and pydefect 0.10.1 for the correction", "known_error": "Seven anion vacancies' levels were 0.6 eV from measured ones on average; formation energies were 0.5 eV off for Schottky and Frenkel pairs, nearly all in halides, and a like calculation of neutral oxygen vacancies was 0.8 eV off."}, "notes": ["Only the nearest neighbours are listed, so longer bonds may be left out."], "caution": "Some of these results are doubtful; see the notes after them.", "structure": {"cell": {"a": 7.623, "b": 7.007, "c": 16.654, "beta": 103.5}, "sites": [["Cs", "8f", 0.0717, 0.1258, 0.3949], ["Au", "8f", 0.102, 0.3753, 0.951], ["N", "8f", 0.2222, 0.519, 0.2489], ["H", "8f", 0.1695, 0.4542, 0.7991], ["H", "8f", 0.2466, 0.376, 0.2493], ["H", "8f", 0.1207, 0.4554, 0.6975]], "relaxed_in": "r²SCAN", "starting_structure": "a measured one from the Crystallography Open Database"}, "values": {"stable_charges": null, "transition_levels": null, "formation_energy_with_fermi_level_at_valence_band_top_eV": null, "formation_energy_with_fermi_level_in_mid_gap_eV": null}, "ground_state": {"method": "r²SCAN", "program": "our DFT code", "energy_above_hull_meV_per_atom": 12, "magnetic_order": "none"}, "notes_on_the_results": {"notes": ["Charges from +3 to −1 were calculated, in a supercell of 96 atoms whose images lie 10.4 Å apart. There, at one mean-value k-point, away from Γ, VASP relaxed 14 defect structures with PBEsol, and then, with r²SCAN, the best at each charge that the defect held. A relaxation stops, often at its first step in the second functional, once it is predicted to gain under 4 meV more in the first or 8 meV in the second, and that gain is counted. One that runs out of steps may have up to 50 meV left. The size correction (after Kumagai and Oba) uses a static permittivity taken as 6.8 to 9.4 by axis. In our DFT code's perturbation theory with r²SCAN a polar vibration is too near zero in frequency to fix the permittivity, and that vibration is taken as real and very soft.", "The band edges are HSE06's, by our DFT code, 1.1 eV apart. Aligned by the mean electrostatic potential, HSE06's valence-band top lies 0.07 eV above r²SCAN's, and its conduction-band bottom 0.09 eV above r²SCAN's, whose gap is 1.08 eV with the supercell's settings. These values leave out spin–orbit coupling, which narrows the ground state's gap by 0.03 eV. Unless it is said below, a deep level stays put while those edges move, so its depth changes by that edge's shift.", "The defect's levels aren't settled, since at a charge of +3 the whole cell rearranged. Started from the same rearrangement, the perfect supercell gains nothing that matters in PBEsol, so the rearrangement is the defect's own, and reaches too far for this cell.", "The study goes on without counting those runs of the defect, so none of the numbers below is settled. That leaves no calculated state at a charge of +3, though one there may be stable. It may lie far lower, so any formation energy below may be far too high, and any charge beyond those that were calculated is a guess. As the Fermi level rises through the gap, the defect's charge goes from +2 to +1, then 0. (+2/+1) lies 0.05 eV above the valence-band top and 1.05 eV below the conduction-band bottom. (+1/0) lies 0.45 eV above the valence-band top and 0.65 eV below the conduction-band bottom: its electron traps itself on and around one Au (one with 1 H neighbour). That comes from the closed shell's own orbital, counted from the band edge, which avoids the self-interaction that spreads such a carrier. This level moves with that edge, so HSE06's shift is no part of its depth. In our tests an electron that spreads this far over its neighbours came out up to 1 eV deeper than in HSE06, where that charge often wasn't stable.", "At a charge of +1, one H atom nearby moves 1.3 Å away from the site, and then has 1 Au at 1.64 Å, while one other H atom moves 0.7 Å, and two H have formed a bond of 0.75 Å. At a charge of +2, with one unpaired electron and 75% of the atoms' spin on four Au, one H atom nearby moves 1.3 Å away from the site, and then has 1 Au at 1.64 Å, and two H have formed a bond of 0.75 Å. At a charge of 0 the defect has the trapped electron. 28% of its orbital is on one Au, with 40% in all on three more Au and 7% on one H, up to 5.1 Å away. The first Au's bond to H, of 1.64 Å, lengthens by 0.04 Å.", "Formation energy, not settled: 1.10 eV with the Fermi level in mid-gap (0.60 eV at the valence-band top and 1.10 eV at the conduction-band bottom), with a chemical potential, counted from the element at 0 K, of −0.60 eV for N, in equilibrium with solid Cs₃Au₇ (structure by analogy), solid NH₃ from the Materials Project, solid CsAuH₂ from our own calculations and solid Cs(NH₃)NH₂ from the Materials Project. By these energies the crystal can't form from H₂ and N₂ at 1000 K and 1 bar (−0.71 eV for H and −1.03 eV for N), so, of the growths that its competing phases allow, the one that needs the least of those gases is taken, whether or not it is the best. These energies put the crystal 12 meV per atom above its competing phases of other formulas, which is within the functional's error, so it is taken as level with them, which narrows the chemical potentials' range or fixes them.", "At a charge of 0 the defect can capture a hole from the valence-band top, which frees 0.45 eV. Its luminescence isn't settled, since its levels aren't, so these numbers are only for information. The atoms then move, by 10.0 amu^½ Å in mass-weighted distance, and give 0.37 eV to phonons, so the emission peaks at 0.08 eV. Of that relaxation, 0.08 eV is the correction for the cell's size, mostly for the ions' polarisation beyond it. The motion and its forces are only those within the cell. By the forces that set off that motion, the phonons' mean energy is 66 meV, and so the Huang–Rhys factor is 5.6. That makes the band 0.37 eV wide at half its height in the cold, and 0.40 eV at 300 K. The two states' parabolas cross 0.00 eV up, which is the classical barrier to capture without light. Any error in HSE06's gap passes into these energies.", "At a charge of +3 at least one starting structure didn't settle, or rearranged the whole cell, and is left out. That near the valence-band top, and at so high a charge, (+2/+1) may not lie in the gap at all, given the error of the correction for the cell's size.", "These further numbers aren't settled. A state at a charge of +3 isn't counted, since the whole cell rearranged. If it is counted, then by r²SCAN's own states, at +3, +2, +1, 0 and −1, without the trapped one, the uncounted state at a charge of +3 misses being stable by 0.04 eV.", "The remaining notes are on the crystal's structure and ground state.", "At its size, the gap in r²SCAN is typically 20 to 40% too narrow, by our tests, and can be under half the real one."]}, "run_times": {"this_property": ["Our DFT code, r²SCAN single point (24 atoms, 24 k-points): 11 s on 4 vCPUs (Intel Xeon).", "Our DFT code, HSE06 single point with band energies (24 atoms, 48 k-points, bands at 3 k-points): 4.5 min on 32 vCPUs (Intel Xeon).", "Our DFT code, r²SCAN single point with band energies (24 atoms, 48 k-points, bands at 4 k-points): 8 s on 16 vCPUs (Intel Xeon).", "Our DFT code, r²SCAN DFPT Γ-point phonons, permittivity and Born charges with their ground state (24 atoms, 64 k-points, further k-points of its own for the field's response): 3.7 min on 16 vCPUs (Intel Xeon).", "Our DFT code, r²SCAN DFPT Γ-point phonons with their ground state (24 atoms, 256 k-points): 5.3 min on 16 vCPUs (Intel Xeon).", "pydefect, finite-size charge corrections, 26 runs: 2 to 8 s each on 4 vCPUs, summing to 69 s.", "Its runs, timed or not, include those on the perfect crystal, and any on an element, but not those behind its hull of competing phases."]}}